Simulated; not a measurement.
{"formula": "MnAu8Ga2", "space_group": "C2/m", "property": "Bader charges", "method": {"name": "r²SCAN, with Bader's analysis of the density", "program": "our DFT code", "known_error": "In our tests on over 100 crystals, our DFT code's and VASP's mean charges of an element differed by 0.01 e in the median, and by about 0.3 e at most, in perchlorates, where our DFT code's match a calculation with all the electrons."}, "notes": ["Sites are numbered by element in the order of the structure's list, and are given only where an element's atoms differ by 0.05 e or more.", "A Bader charge is not an oxidation state: in a salt it's usually smaller, and in an alloy it also counts how the atoms share the space.", "Our own script averages the atoms' charges, and gives any maximum of the density on a bond between two like atoms of a non-metal or metalloid to those atoms.", "Electrons between the atoms, as in an electride, count as an atom's unless the density has a maximum there.", "The values leave out spin–orbit coupling.", "The remaining notes are on the crystal's structure and ground state.", "r²SCAN can give a metal moments that are too large, or that the real one lacks, and can choose the wrong order."], "caution": "The crystal's structure or ground state is in some doubt; see the notes after the results.", "values": {"mean_charges_e": {"Mn": 1.09, "Au": -0.32, "Ga": 0.73}, "charges_of_unlike_sites_e": {"Au1": -0.28, "Au2": -0.33, "Au3": -0.34, "Au4": -0.32}, "mean_basin_volumes_Å3": {"Mn": 11.1, "Au": 19.1, "Ga": 12.5}}, "structure": {"cell": {"a": 15.186, "b": 4.017, "c": 6.57, "beta": 109.58}, "sites": [["Mn", "2a", 0, 0, 0], ["Au", "4i", 0.0927, 0, 0.4615], ["Au", "4i", 0.1749, 0, 0.9334], ["Au", "4i", 0.3445, 0, 0.7665], ["Au", "4i", 0.4613, 0, 0.2468], ["Ga", "4i", 0.2919, 0, 0.3361]], "relaxed_in": "r²SCAN", "starting_structure": "a calculated one from the Alexandria database"}, "ground_state": {"method": "r²SCAN", "program": "our DFT code", "energy_above_hull_meV_per_atom": 44, "magnetic_order": "antiferromagnetic", "kind_of_order_is_decided_in_this_method": false}, "notes_on_the_results": {"notes": ["The remaining notes are on the crystal's structure and ground state.", "The magnetic order is undecided, since the lowest states are too close to rank with confidence."]}, "run_times": {"this_property": ["Our DFT code, r²SCAN single point with Bader charges (22 atoms, 225 k-points, spin-polarised): 74 s on 16 vCPUs (AMD EPYC)."]}}